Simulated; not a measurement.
{"formula": "C6H4BrNO3", "space_group": "P2_1/c", "property": "relaxed structure and formation energy", "method": {"name": "r²SCAN+rVV10", "program": "dft", "known_error": "On molecular and organic crystals with hydrogen in our tests, none with a Hubbard U, it put 14 formation energies 0.1 eV per atom below their measured enthalpies, and made volumes 5% too small, on average. Its competing phases and elements may have used any of our builds. Put on one zero, their energies agreed within 0.13 meV per atom in nine of ten, but about one magnetic run in fifty ended in another state."}, "notes": ["The hull is built from a list of measured and predicted phases of these elements, in the same method. Most of those were relaxed by a learned potential and then loosely by DFT, which in a few left the potential's cell as it was.", "The formation energy leaves out zero-point energy, which matters with so much hydrogen.", "The cohesive energy is relative to free atoms, and not to free molecules.", "An organic compound can lie far above the hull and still keep, since its bonds change only over high barriers.", "The groups are judged by their atoms' distances, and leave out bonds to metals.", "A label such as C1 counts that element's sites, in the structure's order.", "The formation energy is relative to graphite, H₂ molecules, O₂ molecules, N₂ molecules and solid Br₂.", "Our list of phases has no other structure of this formula, so none was compared."], "caution": "Some of these results are doubtful; see the notes after them.", "values": {"formation_energy_eV_per_atom": -0.094, "energy_above_hull_meV_per_atom": 561, "cohesive_energy_eV_per_atom": 4.79, "band_gap_eV": 1.67, "gap_is_direct": true, "least_direct_gap_eV": 1.67, "density_g_per_cm3": 2.09, "volume_Å3_per_atom": 11.55, "magnetic_order": "none", "covalent_groups_of_non_metals_per_formula_unit": {"C6H4BrNO3": 1}, "dimensions_of_bonding": 0, "is_polar": false, "nearest_neighbours_Å": {"C–H": 1.08, "O–N": 1.24, "C–C": 1.35, "C–O": 1.35, "C–Br": 1.84}, "neighbours": {"C1": "1 O at 1.35 Å, 1 C at 1.37 Å (O–C–C 112°) and 1 Br at 1.84 Å", "C2, C3 and C5": "1 H at 1.08 Å and 2 C at 1.35 to 1.41 Å (C–C–C 105 to 126°)", "C4": "2 C at 1.38 and 1.40 Å and 1 O at 1.38 Å", "C6": "1 H at 1.08 Å, 1 C at 1.35 Å and 1 N at 1.41 Å (C–C–N 119°)", "H1, H2, H3 and H4": "1 C at 1.08 Å", "O1": "2 C at 1.35 and 1.38 Å (106° apart)", "O2 and O3": "1 N at 1.24 Å", "N": "2 O at 1.24 Å (122° apart) and 1 C at 1.41 Å", "Br": "1 C at 1.84 Å"}, "lowest_mixture_of_other_formulas": [{"formula": "NH4Br", "space_group": "P-43m", "share_of_atoms": 0.4, "formation_energy_eV_per_atom": -0.6, "structure_is_from": "the Materials Project"}, {"formula": "CO2", "space_group": "Pa-3", "share_of_atoms": 0.3, "formation_energy_eV_per_atom": -1.384, "structure_is_from": "the Materials Project"}, {"formula": "C", "share_of_atoms": 0.3}], "energy_above_that_mixture_meV_per_atom": 561}, "measured": ["Measured at 293 K: a = 7.370 Å, b = 10.919 Å, c = 9.887 Å and β = 108.45° (Acta Crystallographica C, 1995; COD 2003645). The relaxed volume is 8.2% smaller. In the measured cell, the relaxed fractional coordinates put every atom but H within 0.16 Å of its measured place, and every H within 0.25 Å. A measured place of H is often rough, above all where it was found with X-rays, which hardly see H and put it too near the atom that it is bonded to. One C atom's nearest C in the measured crystal lies at 1.31 Å, and in the relaxed one those two lie 1.37 Å apart. Either the calculation or the measurement may be at fault, since published coordinates are often much less sure than the cell.", "Measured: volume 12.58 Å³/atom (293 K, diffraction)."], "structure": {"cell": {"a": 7.003, "b": 10.728, "c": 9.633, "beta": 106.72}, "sites": [["C", "4e", 0.0532, 0.103, 0.2247], ["C", "4e", 0.0631, 0.512, 0.7883], ["C", "4e", 0.1967, 0.0019, 0.4279], ["C", "4e", 0.2597, 0.1243, 0.4413], ["C", "4e", 0.3849, 0.1887, 0.5593], ["C", "4e", 0.4257, 0.188, 0.063], ["H", "4e", 0.018, 0.094, 0.7597], ["H", "4e", 0.2425, 0.5676, 1.0122], ["H", "4e", 0.3742, 0.1214, 0.9763], ["H", "4e", 0.4473, 0.1329, 0.6556], ["O", "4e", 0.1698, 0.1872, 0.3137], ["O", "4e", 0.3712, 0.7007, 0.2021], ["O", "4e", 0.435, 0.5192, 0.3059], ["N", "4e", 0.4539, 0.6345, 0.3079], ["Br", "4e", 0.0926, 0.6592, 0.4555]], "relaxed_in": "r²SCAN+rVV10", "before_relaxation": {"source": "a measured one from the Crystallography Open Database", "space_group": "P2_1/c", "cell": {"a": 7.37, "b": 10.919, "c": 9.887, "beta": 108.45}, "sites": [["C", "4e", 0.0458, 0.1047, 0.2292], ["C", "4e", 0.0637, 0.5048, 0.7852], ["C", "4e", 0.1973, 0.0097, 0.4237], ["C", "4e", 0.2476, 0.1289, 0.4402], ["C", "4e", 0.3718, 0.1968, 0.5598], ["C", "4e", 0.4091, 0.186, 0.0643], ["H", "4e", 0, 0.079, 0.758], ["H", "4e", 0.244, 0.554, 0.993], ["H", "4e", 0.353, 0.138, 0.98], ["H", "4e", 0.433, 0.151, 0.645], ["O", "4e", 0.1555, 0.1919, 0.3156], ["O", "4e", 0.3922, 0.695, 0.2066], ["O", "4e", 0.4525, 0.5175, 0.3103], ["N", "4e", 0.4719, 0.6284, 0.3118], ["Br", "4e", 0.1024, 0.6632, 0.4497]]}}, "notes_on_the_results": {"notes": ["DFT reaches this structure both by itself and after a learned potential has taken the relaxation's first steps. No distortion of lower symmetry was looked for, except any that an order of spins or orbitals brings, so the crystal may be unstable against one.", "Its volume ends 8% smaller than in the measured structure from which it began. The calculation leaves out thermal and zero-point expansion.", "The strongest bonds, judged by their lengths, form separate C₆H₄O₃NBr groups, and the shortest contact between those is H–O at 2.20 Å. Between atoms other than H it is O–Br at 3.01 Å.", "The relaxed crystal is itself among the listed phases, and the Materials Project or the COD lists a sample in its space group.", "No moments survive from a start with parallel spins.", "The band gap is direct, at the zone-boundary point k = (0.5, 0, 0). Here k is in the reciprocal axes of the conventional cell.", "In our tests on crystals of molecules, so narrow a gap in r²SCAN+rVV10 was typically 25 to 40% narrower than HSE06's, which may itself be too narrow."]}, "run_times": {"relaxation_and_ground_state": ["The learned potential PET-MAD, first guess at the structure, which DFT may not use (60 atoms): 33 s on 4 vCPUs (AMD EPYC).", "r²SCAN+rVV10 single point, 2 runs (60 atoms, spin-polarised): 9 s (12 k-points) and 14 s (20 k-points) on 16 vCPUs (AMD EPYC).", "r²SCAN+rVV10 relaxation, 5 runs (60 atoms): from 12 s (60 k-points, 2 steps) to 30 s (12 k-points, 13 steps) on 16 vCPUs, summing to 1.7 min.", "r²SCAN+rVV10 single point with band energies, 3 runs (60 atoms, 20 k-points): from 23 s (bands at 27 k-points) to 48 s (bands at 70 k-points) on 16 vCPUs, summing to 98 s.", "Together these used 62 vCPU-minutes."]}}